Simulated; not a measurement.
{"formula": "Mn7SiO12", "space_group": "I4_1/acd", "property": "relaxed structure and ground state", "method": {"name": "PBE0", "program": "dft", "in_general": "The crystal is relaxed with density functional theory in a plane-wave PAW code, using PBE0, a hybrid functional with a quarter of exact exchange, with spin. DFT starts from a learned potential's guess (PET-MAD or PET-OMat) where that lies near the starting structure, and from the starting structure too where the guess goes far. A few collinear magnetic orders are tried wherever a moment survives, and the relaxation keeps the starting symmetry unless such an order lowers it. All this is at 0 K, for perfectly ordered crystals, without zero-point energy, spin–orbit coupling, a Hubbard U or long-range dispersion forces. Here r²SCAN relaxes each crystal first and searches its magnetic orders. PBE0 then relaxes it again on a coarser k-mesh, and its energy is corrected to the usual mesh by the change that r²SCAN shows between the two. In HSE06, where we tested it, that leaves an error of about 2 meV per atom in an insulator, and up to 20 in a metal. Where both functionals give a crystal no moments and a gap of over 0.15 eV, and r²SCAN shows that the coarser mesh displaces its structure, that is corrected in the same way."}, "values": {"volume_Å3_per_atom": 10.38, "density_g_per_cm3": 4.84, "formation_energy_eV_per_atom": -2.102, "band_gap_eV": 2.59, "least_direct_gap_eV": 2.63, "magnetic_order": "ferromagnetic", "net_spin_moment_μB_per_formula_unit": 29.0, "largest_atomic_spin_moment_μB": 4.27}, "structure": {"origin_choice": 2, "cell": {"a": 9.436, "c": 18.652}, "sites": [["Mn", "8b", 0, 0.25, 0.125], ["Mn", "16c", 0, 0, 0], ["Mn", "16e", 0.0348, 0, 0.25], ["Mn", "16f", 0.2323, 0.4823, 0.125], ["Si", "8a", 0, 0.25, 0.375], ["O", "32g", 0.0759, 0.1331, 0.9254], ["O", "32g", 0.104, 0.0985, 0.695], ["O", "32g", 0.1455, 0.0726, 0.0563]], "relaxed_in": "PBE0", "starting_structure": "a measured one from the Crystallography Open Database", "before_relaxation": {"space_group": "I4_1/acd", "origin_choice": 2, "cell": {"a": 9.427, "c": 18.695}, "sites": [["Mn", "8b", 0, 0.25, 0.125], ["Mn", "16c", 0, 0, 0], ["Mn", "16e", 0.0337, 0, 0.25], ["Mn", "16f", 0.2326, 0.4826, 0.125], ["Si", "8a", 0, 0.25, 0.375], ["O", "32g", 0.078, 0.134, 0.9254], ["O", "32g", 0.105, 0.1003, 0.6961], ["O", "32g", 0.1452, 0.0734, 0.0568]]}}, "measured": ["Measured at an unlisted temperature: a = 9.427 Å and c = 18.695 Å (Miletich et al., Physics and Chemistry of Minerals, 1998; COD 9006542). The relaxed volume is the same. In the measured cell, the relaxed fractional coordinates put every atom within 0.03 Å of its measured place."], "notes_on_the_results": {"notes": ["Relaxed Mn₇SiO₁₂: space group I4_1/acd, 80 atoms in the primitive cell, 10.38 Å³ per atom, 4.84 g/cm³", "Neighbours: Mn1 has 8 O (4 at 2.17 and 4 at 2.52 Å). Mn2 has 6 O (2 at 1.86, 2 at 2.01 and 2 at 2.23 Å) [MnO₆ octahedron, uneven bonds, angles 81 to 99°]. Mn3 and Mn4 have 6 O (4 at 1.91 to 1.97 and 2 at 2.26 to 2.29 Å). Si has 4 O at 1.62 Å [SiO₄ tetrahedron]. O1 has 1 Si at 1.62 Å and 3 Mn (1 at 2.01, 1 at 2.26 and 1 at 2.29 Å). O2 has 4 Mn (2 at 1.91 to 1.94 and 2 at 2.17 to 2.23 Å, the nearest two 127° apart). O3 has 4 Mn (3 at 1.86 to 1.97 and 1 at 2.52 Å). The shortest Mn–Mn distance is 3.10 Å and Mn–Si 3.32 Å.", "Formation energy: −2.102 eV per atom, from antiferromagnetic δ-Mn (space group Im-3m, not its usual form), Si (space group Fd-3m) and O₂ molecules.", "Magnetism: undecided, since a doubled cell would be over our limit of 80 atoms, and so no order that alternates from cell to cell was tried. The results here are for the lowest order that was found without doubling the cell, which is ferromagnetic, with a net moment of 29.00 μB per formula unit (μ₀M = 1.628 T). That doubt is from r²SCAN's search. The moments within atomic spheres, whose radii are about 0.4 of each atom's shortest bond and so grow with it, are Mn1 4.27, Mn2 3.30, Mn3 3.37, Mn4 3.38, O1 0.09, O2 0.05 μB. r²SCAN searched the magnetic orders from 15 collinear starts, and its best with opposed spins was then relaxed in PBE0 too. In PBE0 that lies 7.6 meV per Mn above parallel spins.", "r²SCAN had relaxed the crystal to 10.42 Å³ per atom.", "Band gap (PBE0): 2.59 eV, indirect, from a point near k = (0.33, 0, 1) to a point near k = (0.45, 0.45, 0). Both edges belong to the majority spin. The least direct gap within one spin is 2.63 eV, at a point near k = (0.33, 0, 1). On this structure r²SCAN's gap is 0.53 eV, and direct, at a point near k = (0.43, 0.43, 0). Here k is in the reciprocal axes of the conventional cell."]}, "run_times": {"this_calculation": ["The learned potential PET-OMat, first guess at the structure, which DFT may not use (80 atoms): 14 s on 4 vCPUs (AMD EPYC).", "r²SCAN single point, 24 runs (80 atoms, spin-polarised): from 16 s (9 k-points) to 2.5 min (75 k-points) on 16 vCPUs, summing to 18 min.", "r²SCAN relaxation, 4 runs (80 atoms, spin-polarised): from 41 s (3×3×3 k-mesh, 5 steps) to 3.6 min (75 k-points, 9 steps) on 16 vCPUs, summing to 7.8 min.", "PBE0 single point, 3 runs (80 atoms, 9 k-points, spin-polarised): 2.4 to 4.8 min each on 32 vCPUs (Intel Xeon), summing to 10 min.", "PBEsol+U single point, 4 runs (80 atoms, 9 k-points, spin-polarised): 69 to 70 s each on 4 vCPUs (Intel Xeon), summing to 4.7 min.", "PBEsol+U search for the lowest filling of the orbitals, 2 runs (80 atoms, 9 k-points, spin-polarised, light settings): 2.2 to 3.4 min each on 4 vCPUs (Intel Xeon).", "PBE0 single point, 2 runs (80 atoms, 9 k-points, spin-polarised): 16 to 22 min each on 32 vCPUs (Intel Xeon).", "PBE0 relaxation, 2 runs (80 atoms, 9 k-points, spin-polarised, 5 steps): 5.8 to 7.2 min each on 32 vCPUs (Intel Xeon).", "r²SCAN single point with band energies, 3 runs (80 atoms, 75 k-points, spin-polarised): from 69 s (bands at 17 k-points) to 1.8 min (bands at 41 k-points) on 16 vCPUs (AMD EPYC), summing to 4.2 min.", "PBE0 single point with band energies (80 atoms, 9 k-points, bands at 3 k-points, spin-polarised): 5.5 min on 32 vCPUs (Intel Xeon).", "Together these used 44 vCPU-hours."]}}